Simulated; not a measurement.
{"formula": "La2FePdN", "space_group": "P4/mmm", "property": "altermagnetism and spin splitting", "method": {"name": "r²SCAN", "program": "dft", "known_error": "Its classing of a given order agreed with a second analysis for all 137 antiferromagnets in our tests, so it is as sure as the calculated order and structure."}, "notes": ["In the calculated order, spins are opposed in all of the Fe–Fe pairs at 3.67 Å and in none at 5.26 Å. The real crystal's pattern can be another.", "The remaining notes are on the crystal's structure and ground state.", "r²SCAN can give a metal moments that are too large, or that the real one lacks, and can choose the wrong order.", "r²SCAN puts the magnetic metals Cr, Fe and Co too low in energy beside many of their compounds, so this crystal's energy above the hull may be too high."], "values": {"is_altermagnet": false, "largest_spin_moment_within_a_sphere_μB": 2.15}, "structure": {"cell": {"a": 5.258, "c": 3.667}, "sites": [["La", "2e", 0, 0.5, 0.5], ["Fe", "1a", 0, 0, 0], ["Pd", "1c", 0.5, 0.5, 0], ["N", "1b", 0, 0, 0.5]], "relaxed_in": "r²SCAN", "starting_structure": "a calculated one from the Alexandria database"}, "ground_state": {"method": "r²SCAN", "program": "dft", "energy_above_hull_meV_per_atom": 101, "magnetic_order": "antiferromagnetic"}, "notes_on_the_results": {"notes": ["It isn't an altermagnet, since a translation takes one spin's atoms to the other's, which makes the two spins' bands the same at every k-point. None of the orders that were searched is one."]}}